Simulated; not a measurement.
{"formula": "Ca2CoAl4Ge2", "space_group": "I4/mmm", "property": "electric field gradients and quadrupole couplings", "method": {"name": "r²SCAN", "program": "dft", "known_error": "In our tests on 74 crystals, 83 quadrupole couplings of various elements lay typically 10% from the measured ones, and within 25% four times in five, though small ones can be far off."}, "notes": ["The gradients are for atoms at rest. Vzz is the tensor's principal value of largest size. A coupling is the size of eQVzz/h, for the isotope's tabulated quadrupole moment Q (Stone, IAEA, INDC(NDS)-0833, 2021)."], "caution": "Some of these results are doubtful; see the notes after them.", "structure": {"cell": {"a": 4.11, "c": 20.049}, "sites": [["Ca", "4e", 0, 0, 0.1867], ["Co", "2a", 0, 0, 0], ["Al", "8g", 0, 0.5, 0.065], ["Ge", "4e", 0, 0, 0.3463]], "relaxed_in": "r²SCAN", "starting_structure": "a calculated one, made by putting other elements into a structure from the Materials Project or the Crystallography Open Database and relaxing it with the learned potential PET-OMat"}, "values": {"sites": {"Ca": {"Vzz_1e21_V_per_m2": 1.06, "asymmetry": 0.0, "isotope": "43Ca", "quadrupole_coupling_size_MHz": 1.05, "highest_NQR_line_MHz": 0.224}, "Co": {"Vzz_1e21_V_per_m2": -0.95, "asymmetry": 0.0, "isotope": "59Co", "quadrupole_coupling_size_MHz": 9.63, "highest_NQR_line_MHz": 2.06}, "Al": {"Vzz_1e21_V_per_m2": 2.95, "asymmetry": 0.83, "Vzz_axis": "at right angles to c", "isotope": "27Al", "quadrupole_coupling_size_MHz": 10.4, "highest_NQR_line_MHz": 2.84}, "Ge": {"Vzz_1e21_V_per_m2": 0.44, "asymmetry": 0.0, "isotope": "73Ge", "quadrupole_coupling_size_MHz": 2.07, "highest_NQR_line_MHz": 0.344}}}, "ground_state": {"method": "r²SCAN", "program": "dft", "energy_above_hull_meV_per_atom": 0, "magnetic_order": "none"}, "notes_on_the_results": {"notes": ["By Löwdin's projections, Al's p orbital along the axis of Vzz holds 0.57 electrons, and the two across it 0.76 each on average. These counts move charge from anions to cations, so they compare only between sites with like neighbours, and to about 0.03 electron. In our tests an imbalance of under 0.2 electron followed the gradient poorly.", "At Ca, Co and Ge, a coarser mesh of k-points may change the gradient by up to a quarter, or by 0.04 × 10²¹ V/m² where it is small.", "Where the asymmetry is near 1, Vzz's sign and axis say little."]}, "run_times": {"this_property": ["r²SCAN single point with electric field gradients (9 atoms, 2,304 k-points): 14 s on 16 vCPUs (AMD EPYC).", "r²SCAN single point with electric field gradients (9 atoms, 1,152 k-points): 27 s on 4 vCPUs (AMD EPYC).", "r²SCAN single point (9 atoms, 576 k-points): 18 s on 4 vCPUs (AMD EPYC).", "Together these used 6.7 vCPU-minutes."]}}